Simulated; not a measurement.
{"formula": "TiTa4Mo", "space_group": "C2/m", "property": "plasma frequency and Fermi velocity", "method": {"name": "r²SCAN", "program": "The DFT code and BoltzTraP2 26.3.1", "known_error": "In our tests on 28 metals, its plasma frequencies missed the measured ones by 13% in the median and were mostly too high, most of all in the magnets Fe and FeSn, at 1.7 and 2.6 times the measured."}, "notes": ["BoltzTraP2 interpolated the bands from 1472 irreducible k-points. The sums over the Fermi surface are at 300 K, without spin–orbit coupling. The plasma frequency is Drude's, unscreened. All electrons are taken to have one mean free path λ, which isn't calculated. Correlations that make electrons heavier are left out."], "structure": {"cell": {"a": 10.3, "b": 3.224, "c": 6.623, "beta": 108.27}, "sites": [["Ti", "2a", 0, 0, 0], ["Ta", "4i", 0.3324, 0, 0.1736], ["Ta", "4i", 0.3426, 0, 0.6607], ["Mo", "2c", 0, 0, 0.5]], "relaxed_in": "r²SCAN", "starting_structure": "a calculated one from the Alexandria database"}, "values": {"plasma_frequency_eV": 5.85, "rms_fermi_velocity_1e5_m_per_s": 4.41, "resistivity_times_mean_free_path_1e-16_ohm_m2": 6.68, "lowest_plasma_frequency_eV": 4.89, "highest_plasma_frequency_eV": 6.85, "resistivity_times_mean_free_path_along_best_axis_1e-16_ohm_m2": 4.82, "resistivity_times_mean_free_path_along_worst_axis_1e-16_ohm_m2": 10.0}, "ground_state": {"method": "r²SCAN", "program": "dft", "energy_above_hull_meV_per_atom": 44, "magnetic_order": "none"}, "notes_on_the_results": {"notes": ["The plasma frequency is 6.85 eV along b, 5.64 at 7° from the normal to the ab plane and 4.89 at 7° from a, with a root mean square of 5.85. On their own k-mesh, these sums have 1.17 states per eV and atom at the Fermi level.", "The resistivity times λ is 4.82 × 10⁻¹⁶ Ω m² along b, 7.04 at 2° from c and 10.0 at 2° from the normal to the bc plane, with a harmonic mean of 6.68."]}, "run_times": {"this_property": ["r²SCAN single point with band energies, 5 runs (6 atoms, 480 k-points): from 6 s (bands at 218 k-points) to 32 s (bands at 1,472 k-points) on 16 vCPUs, summing to 65 s.", "BoltzTraP2, band interpolation and Boltzmann transport, 3 runs (6 atoms, 8 bands): from 6 s (218 irreducible k-points) to 13 s (1,472 irreducible k-points) on 4 vCPUs (Intel Xeon), summing to 26 s.", "Together these used 19 vCPU-minutes."]}}